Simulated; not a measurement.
{"step": "cyclo[CCCHCHCHCH]* → CCHCHCHCHC*", "face": "Mo(110)", "about": "Part of a network of reactions for the thermal atomic layer deposition of Mo on itself. The slab was cut from the crystal at rev-vdW-DF2's lattice (a = 3.149 Å), and is 6.7 Å thick, with its lowest 50% of atoms held. In rev-vdW-DF2's tests of this slab with Cl, CO and an adatom, a finer k-mesh than the energies' moved an energy of adsorption by up to 0.03 eV (1.5%), a wider cell (where the site was the same) by 0.02 eV (0.8%), and more held layers by 0.02 eV (0.9%), where the percentages are of those energies' mean size. ", "method": "Plane-wave PAW DFT in our DFT code. rev-vdW-DF2 made the structures and vibrations, from starts that learned potentials proposed, and r²SCAN+rVV10, optB88-vdW and RPBE are single points on those structures. optB88-vdW is close kin to rev-vdW-DF2, so their agreement shows little, and RPBE has no dispersion, so it binds large fragments too weakly. A star marks what is adsorbed. Each fragment is alone in its cell on a clean face, where a film that grows is crowded and rough. Energies are electronic, with no zero-point energy unless they say so. The slab is Mo64, with its lowest 32 atoms held, in a cell of 1.12 nm² by 25 Å, with a dipole correction. Its k-mesh is 2×2 shifted for structures and 3×3 for energies, which are extrapolated from a Gaussian smearing of 0.2 eV. Each energy had a search for lower electronic states. rev-vdW-DF2's also tested for a magnet, and the other methods have spin only where it found one. Wavenumbers are with the slab held still, so by the reduced mass the stretch of a bond to one of its atoms is too low, by up to about half where that atom is much the lighter. Reactants and products are each at their lowest found, and apart, from runs that aren't among those timed here. Atoms count as bonded within 1.22 times the sum of their covalent radii plus 0.1 Å, and hollows of different stacking aren't told apart.", "search": "The learned potential PET-MAD began 18 scans and 40 guesses with the bonds half made, and refined the lowest, which it also tried at 24 other places. Another learned potential climbed from 32 copies of the lowest tops. DFT tried 4 of the lowest paths, and a lower one may exist. Moves between sites and conformers are taken to be faster than the step. One calculator jumped between all these structures, which is the likely cause of any warning on its trajectory's energy.", "known_errors": ["Against 15 barriers of small molecules on Ru, Rh, Ir and NiAl, derived from measurements (three are those of functionals that match molecular beams, one of them RPBE), the mean absolute error was 0.41 eV (46% of the mean size) in rev-vdW-DF2, 0.50 (55%) in r²SCAN+rVV10, 0.35 (39%) in optB88-vdW and 0.16 (18%) in RPBE. On average rev-vdW-DF2 put the 7 from the gas 0.56 eV (77%) too low, the 5 splittings on the surface 0.29 eV (31%) too low and the 3 recombinations 0.28 eV (22%) too high. In rev-vdW-DF2, 29 differences between them of over 0.2 eV (0.87 on average) were 58% off, and 86% had the right sign. So rev-vdW-DF2 missed our pass mark (0.2 eV and 25%, with differences under 50% off and 85% right in sign). RPBE met it. Trends between faces are barely tested. No measured case had a halogen, a precursor or a large ligand, or was on Mo or a silicide.", "A random 162 steps were searched again on PET-MAD alone, about three times as hard and from another seed. In rev-vdW-DF2 its top was over 0.1 eV lower (about 14% of a typical barrier) in 24, and that much higher in 11. Only 10 of the lower ones were converged saddles that lead to the products, and those were at most 0.5 eV lower.", "As a test of the program alone, VASP made r²SCAN+rVV10 single points on the same structures for 1099 steps of smaller fragments without spin. Its barriers differed from our DFT code's by a mean 0.004 eV (0.6% of their mean size), and by at most 0.03."], "outcome": "The top is a saddle that was converged on DFT's forces, with a negative curvature along its mode. DFT relaxations from its two sides gave the structures before and after it. Those could stop at 0.05 eV/Å, so either may be a shelf and no true minimum.", "top_above_the_reactants_eV": {"rev-vdW-DF2": 0.82, "r²SCAN+rVV10": 0.83, "optB88-vdW": 0.97, "RPBE": 1.25, "range": "0.43 eV, 44% of their mean size (0.15 eV without RPBE)"}, "reaction_energy_eV": {"rev-vdW-DF2": -0.53, "r²SCAN+rVV10": -0.64, "optB88-vdW": -0.37, "RPBE": -0.07, "range": "0.57 eV, 142% of their mean size (0.27 eV without RPBE)", "signs": "agree"}, "rates": {"about": "By transition-state theory, at kT/h over the highest in free energy of the top and the two sides, with no tunnelling, diffusion or count of equivalent paths. Where two fragments meet, a constant is per site, and is to be multiplied by both coverages. The adsorbate's atoms vibrate harmonically on a rigid slab, with imaginary modes and those under 50 cm⁻¹ raised to that, which understates the entropy of what is loosely bound.", "°C": [200, 300, 400], "forward": {"rev-vdW-DF2_zero_point_change_to_the_top_eV": -0.11, "rev-vdW-DF2_prefactor_over_the_top_at_300_°C_per_s": "1.1e+12", "log10_rate_constant_per_s": {"rev-vdW-DF2": [4.4, 5.8, 6.8], "r²SCAN+rVV10": [4.4, 5.8, 6.7], "optB88-vdW": [2.9, 4.5, 5.7], "RPBE": [-0.1, 2.0, 3.6], "range": [4.5, 3.8, 3.2], "range_without_RPBE": [1.5, 1.3, 1.1]}}, "backward": {"rev-vdW-DF2_zero_point_change_to_the_top_eV": 0.0, "rev-vdW-DF2_prefactor_over_the_top_at_300_°C_per_s": "8.9e+12", "log10_rate_constant_per_s": {"rev-vdW-DF2": [-1.6, 1.0, 2.8], "r²SCAN+rVV10": [-2.8, 0.0, 1.9], "optB88-vdW": [-1.3, 1.2, 3.0], "RPBE": [-1.2, 1.3, 3.1], "range": [1.6, 1.3, 1.2], "range_without_RPBE": [1.5, 1.2, 1.1]}}}, "in_rev-vdW-DF2": {"apart": {"cyclo[CCCHCHCHCH]*": "C to 3 Mo (×2)", "CCHCHCHCHC*": "C to 4 Mo; C to 1 Mo (×3); C to 2 Mo; H to 1 Mo; C to 3 Mo"}, "along_the_path": {"before": {"eV_against_the_top_on_the_structures_mesh": -0.45, "parting_C1–C2_Å": 1.46, "bonded": "C to 3 Mo (×2); C to 1 Mo (×3)"}, "top": {"eV_against_the_top_on_the_structures_mesh": 0.0, "parting_C1–C2_Å": 1.96, "bonded": "C to 3 Mo; C to 2 Mo; C to 1 Mo (×4)"}, "after": {"eV_against_the_top_on_the_structures_mesh": -1.13, "parting_C1–C2_Å": 3.04, "bonded": "C to 3 Mo (×2); C to 1 Mo (×4)"}}, "at_the_top": {"bonds_to_the_slab_Å": {"C1–Mo(s)": [2.17, 2.22, 2.24], "C2–Mo(s)": [1.95, 2.23], "C3–Mo(s)": [2.27], "C5–Mo(s)": [2.38], "C7–Mo(s)": [2.41], "C9–Mo(s)": [2.22]}, "own_bonds_Å": {"C2–C3": 1.41, "C3–C5": 1.43, "C5–C7": 1.47, "C1–C9": 1.43, "C7–C9": 1.46}, "bader_charge_e": -1.68, "bader_charges_e": {"C1": -0.66, "C2": -0.61, "C3": -0.12, "C5": -0.16, "C7": -0.21, "C9": -0.13}, "work_function_eV": {"clean": 4.84, "with_it": 4.35}, "d_band_centre_of_the_bonded_atoms_when_clean_eV": -0.21, "largest_move_of_a_slab_atom_Å": 0.16, "wavenumbers_cm-1": "344i 122 176 234 296 323 392 445 452 509 536 580 725 744 785 810 871 907 1003 1099 1160 1179 1264 1316 1344 1363 3001 3033 3042 3052", "structure_Å": "C1 0.00 0.00 1.50; C2 0.70 -1.83 1.59; C3 1.90 -2.00 2.30; H4 2.11 -2.94 2.82; C5 2.87 -0.96 2.28; H6 3.83 -1.13 2.78; C7 2.41 0.44 2.18; H8 3.06 1.18 2.66; C9 0.98 0.75 2.23; H10 0.68 1.64 2.78; Mo(s) -0.58 -1.64 0.12; Mo(s) -1.42 0.88 0.12; Mo(s) 1.40 0.99 0.06; Mo(s) 2.35 -1.74 0.09"}}, "run_times": ["a search for a fragment's poses with the learned potential PET-MAD (74 atoms): 162 s on 16 vCPUs (AMD EPYC).", "a search for a step's saddles with the learned potential PET-MAD (74 atoms): 363 s on 16 vCPUs (AMD EPYC).", "rev-vdW-DF2 search for a saddle and its ends in our DFT code, with the learned potential PET-MAD choosing the steps, 2 runs (74 atoms): 420 to 662 s each on 16 vCPUs (AMD EPYC).", "rev-vdW-DF2 relaxation of a slab in our DFT code (64 atoms): 29 s on 16 vCPUs (AMD EPYC).", "rev-vdW-DF2 single point on a slab in our DFT code, with a search for lower electronic states, 3 runs (64 to 74 atoms): 20 to 303 s each on 16 vCPUs (AMD EPYC).", "r²SCAN+rVV10 single point on a slab in our DFT code, with a search for lower electronic states, 2 runs (64 to 74 atoms): 131 to 166 s each on 16 vCPUs (AMD EPYC).", "optB88-vdW single point on a slab in our DFT code, with a search for lower electronic states, 2 runs (64 to 74 atoms): 41 to 55 s each on 16 vCPUs (AMD EPYC).", "RPBE single point on a slab in our DFT code, with a search for lower electronic states, 2 runs (64 to 74 atoms): 45 to 55 s each on 16 vCPUs (AMD EPYC).", "searches for saddles and their ends with a learned potential, and not DFT (74 atoms): 16 s on one shared H100.", "rev-vdW-DF2 force constants of an adsorbate by finite differences in our DFT code, 2 runs (74 atoms): 399 to 509 s each on 16 vCPUs (AMD EPYC)."]}